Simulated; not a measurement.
{"formula": "La2AgAl7", "space_group": "P-4m2", "property": "electric field gradients and quadrupole couplings", "method": {"name": "r²SCAN", "program": "dft", "known_error": "In our tests on 74 crystals, 83 quadrupole couplings of various elements lay typically 10% from the measured ones, and within 25% four times in five, though small ones can be far off."}, "notes": ["The gradients are for atoms at rest. Vzz is the tensor's principal value of largest size. A coupling is the size of eQVzz/h, for the isotope's tabulated quadrupole moment Q (Stone, IAEA, INDC(NDS)-0833, 2021). A site's number counts its element's sites in the structure's order."], "caution": "Some of these results are doubtful; see the notes after them.", "values": {"sites": {"La": {"Vzz_1e21_V_per_m2": 3.85, "asymmetry": 0.65, "isotope": "139La", "quadrupole_coupling_size_MHz": 19.2, "highest_NQR_line_MHz": 3.93}, "Ag": {"Vzz_1e21_V_per_m2": -5.24, "asymmetry": 0.0}, "Al1": {"Vzz_1e21_V_per_m2": -1.6, "asymmetry": 0.0, "Vzz_axis": "along c", "isotope": "27Al", "quadrupole_coupling_size_MHz": 5.68, "highest_NQR_line_MHz": 1.7}, "Al2": {"Vzz_1e21_V_per_m2": -1.94, "asymmetry": 0.0, "Vzz_axis": "along c", "isotope": "27Al", "quadrupole_coupling_size_MHz": 6.86, "highest_NQR_line_MHz": 2.06}, "Al3": {"Vzz_1e21_V_per_m2": -2.03, "asymmetry": 0.0, "Vzz_axis": "along c", "isotope": "27Al", "quadrupole_coupling_size_MHz": 7.19, "highest_NQR_line_MHz": 2.16}, "Al4": {"Vzz_1e21_V_per_m2": 0.21, "asymmetry": 0.84, "Vzz_axis": "at right angles to c", "isotope": "27Al", "quadrupole_coupling_size_MHz": 0.736, "highest_NQR_line_MHz": 0.2}, "Al5": {"Vzz_1e21_V_per_m2": 0.28, "asymmetry": 0.25, "Vzz_axis": "along c (towards a neighbouring Al)", "isotope": "27Al", "quadrupole_coupling_size_MHz": 0.981, "highest_NQR_line_MHz": 0.291}}}, "structure": {"cell": {"a": 4.37, "c": 11.068}, "sites": [["La", "2g", 0, 0.5, 0.2529], ["Ag", "1a", 0, 0, 0], ["Al", "1b", 0.5, 0.5, 0], ["Al", "1c", 0.5, 0.5, 0.5], ["Al", "1d", 0, 0, 0.5], ["Al", "2g", 0, 0.5, 0.6367], ["Al", "2g", 0, 0.5, 0.8675]], "relaxed_in": "r²SCAN", "starting_structure": "a calculated one from the Open Quantum Materials Database"}, "ground_state": {"method": "r²SCAN", "program": "dft", "energy_above_hull_meV_per_atom": 12, "magnetic_order": "none"}, "notes_on_the_results": {"notes": ["At Al4, a coarser mesh of k-points changes the gradient by 6%.", "By Löwdin's projections, Al1's p orbital along the axis of Vzz holds 0.81 electrons, and the two across it 0.76 each on average; Al2's p orbital along the axis of Vzz holds 0.81 electrons, and the two across it 0.67 each on average; Al3's p orbital along the axis of Vzz holds 0.81 electrons, and the two across it 0.66 each on average. These counts move charge from anions to cations, so they compare only between sites with like neighbours, and to about 0.03 electron. In our tests an imbalance of under 0.2 electron followed the gradient poorly.", "At La and Ag, a coarser mesh of k-points may change the gradient by up to a quarter, or by 0.04 × 10²¹ V/m² where it is small.", "Where the asymmetry is near 1, Vzz's sign and axis say little.", "The remaining notes are on the crystal's structure and ground state.", "The crystal lies 12 meV per atom above another structure of this formula, one built by analogy with a form of La₂CuAl₇, in space group P4mm."]}, "run_times": {"this_property": ["r²SCAN single point with electric field gradients (10 atoms, 1,960 k-points): 15 s on 16 vCPUs (AMD EPYC).", "r²SCAN single point with electric field gradients (10 atoms, 864 k-points): 30 s on 4 vCPUs (AMD EPYC).", "r²SCAN single point (10 atoms, 384 k-points): 24 s on 4 vCPUs (Intel Xeon).", "Together these used 7.6 vCPU-minutes."]}}